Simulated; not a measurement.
{"formula": "C12H10Na2O6P2", "space_group": "C2/c", "property": "electric field gradients and quadrupole couplings", "method": {"name": "r²SCAN+rVV10", "program": "dft", "known_error": "In our tests on 74 crystals, 83 quadrupole couplings of various elements lay typically 10% from the measured ones, and within 25% four times in five, though small ones can be far off."}, "notes": ["The gradients are for atoms at rest. Vzz is the tensor's principal value of largest size. A coupling is the size of eQVzz/h, for the isotope's tabulated quadrupole moment Q (Stone, IAEA, INDC(NDS)-0833, 2021). A site's number counts its element's sites in the structure's order.", "Our tests had no ²H. Where water or a CH₃, NH₃ or NH₄ group turns, a measured coupling is an average, and can be far smaller.", "The remaining notes are on the crystal's structure and ground state.", "The gap in r²SCAN+rVV10 is typically 20 to 30% too narrow, by our tests."], "caution": "Some of these results are doubtful; see the notes after them.", "values": {"sites": {"Na1": {"Vzz_1e21_V_per_m2": -0.66, "asymmetry": 0.16, "Vzz_axis": "at 52° to its shortest bond (to O)", "isotope": "23Na", "quadrupole_coupling_size_MHz": 1.66, "highest_NQR_line_MHz": 0.833}, "Na2": {"Vzz_1e21_V_per_m2": -0.58, "asymmetry": 0.96, "Vzz_axis": "at 22° to its shortest bond (to O)", "isotope": "23Na", "quadrupole_coupling_size_MHz": 1.46, "highest_NQR_line_MHz": 0.832}, "H1": {"Vzz_1e21_V_per_m2": 2.33, "asymmetry": 0.12, "isotope": "2H", "quadrupole_coupling_size_MHz": 0.161, "highest_NQR_line_MHz": 0.125}, "H2": {"Vzz_1e21_V_per_m2": 2.86, "asymmetry": 0.05, "isotope": "2H", "quadrupole_coupling_size_MHz": 0.198, "highest_NQR_line_MHz": 0.151}, "H3": {"Vzz_1e21_V_per_m2": 2.81, "asymmetry": 0.07, "isotope": "2H", "quadrupole_coupling_size_MHz": 0.194, "highest_NQR_line_MHz": 0.149}, "H4": {"Vzz_1e21_V_per_m2": 2.88, "asymmetry": 0.07, "isotope": "2H", "quadrupole_coupling_size_MHz": 0.199, "highest_NQR_line_MHz": 0.153}, "H5": {"Vzz_1e21_V_per_m2": 2.89, "asymmetry": 0.08, "isotope": "2H", "quadrupole_coupling_size_MHz": 0.2, "highest_NQR_line_MHz": 0.154}, "C1": {"Vzz_1e21_V_per_m2": 2.42, "asymmetry": 0.25}, "C2": {"Vzz_1e21_V_per_m2": 3.37, "asymmetry": 0.09}, "C3": {"Vzz_1e21_V_per_m2": 3.19, "asymmetry": 0.05}, "C4": {"Vzz_1e21_V_per_m2": 2.89, "asymmetry": 0.11}, "C5": {"Vzz_1e21_V_per_m2": 2.85, "asymmetry": 0.1}, "C6": {"Vzz_1e21_V_per_m2": 2.85, "asymmetry": 0.37}, "P": {"Vzz_1e21_V_per_m2": 3.86, "asymmetry": 0.26}, "O1": {"Vzz_1e21_V_per_m2": 7.32, "asymmetry": 0.09, "isotope": "17O", "quadrupole_coupling_size_MHz": 4.53, "highest_NQR_line_MHz": 1.36}, "O2": {"Vzz_1e21_V_per_m2": 7.97, "asymmetry": 0.2, "isotope": "17O", "quadrupole_coupling_size_MHz": 4.93, "highest_NQR_line_MHz": 1.47}, "O3": {"Vzz_1e21_V_per_m2": 10.7, "asymmetry": 0.65, "isotope": "17O", "quadrupole_coupling_size_MHz": 6.64, "highest_NQR_line_MHz": 1.86}}}, "structure": {"cell": {"a": 27.742, "b": 7.393, "c": 6.343, "beta": 99.51}, "sites": [["Na", "4e", 0, 0.0437, 0.25], ["Na", "4e", 0, 0.6062, 0.25], ["H", "8f", 0.0753, 0.3514, 0.1648], ["H", "8f", 0.1076, 0.1245, 0.9161], ["H", "8f", 0.1725, 0.3985, 0.4357], ["H", "8f", 0.1861, 0.1121, 0.1472], ["H", "8f", 0.2517, 0.3852, 0.6645], ["C", "8f", 0.1339, 0.2648, 0.6602], ["C", "8f", 0.1391, 0.1828, 0.8608], ["C", "8f", 0.1754, 0.3358, 0.5921], ["C", "8f", 0.1842, 0.1762, 0.9924], ["C", "8f", 0.2206, 0.3282, 0.7235], ["C", "8f", 0.226, 0.251, 0.9286], ["P", "8f", 0.0746, 0.2941, 0.5032], ["O", "8f", 0.0386, 0.1659, 0.5781], ["O", "8f", 0.0593, 0.4914, 0.5094], ["O", "8f", 0.0786, 0.2431, 0.2643]], "relaxed_in": "r²SCAN+rVV10", "starting_structure": "a measured one from the Crystallography Open Database"}, "ground_state": {"method": "r²SCAN+rVV10", "program": "dft", "energy_above_hull_meV_per_atom": 125, "magnetic_order": "none"}, "notes_on_the_results": {"notes": ["Where the asymmetry is near 1, Vzz's sign and axis say little."]}, "run_times": {"this_property": ["r²SCAN+rVV10 single point with electric field gradients (64 atoms, 60 k-points): 20 s on 16 vCPUs (AMD EPYC)."]}}